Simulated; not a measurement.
{"formula": "In2Te2S", "space_group": "I4_1md", "property": "dielectric response", "method": {"name": "r²SCAN perturbation theory for the field, and r²SCAN+rVV10 finite displacements for the vibrations, at 0 K", "program": "dft", "known_error": "In our tests against measurements, in r²SCAN, electronic permittivities of main-group and closed-shell compounds were typically 4% too high (65 crystals), and static ones under 20 were 4% off (85, mostly measured at room temperature)."}, "notes": ["In our tests on crystals that have gaps under 1.5 eV and no Pb or Bi, the electronic permittivity was up to 40% off.", "The indices and the reflectance, at normal incidence, hold well below the gap and above the vibrations, and the polarisability is by Clausius and Mossotti's relation. A single permittivity is a mean over directions, and the single index and the reflectance follow from the mean electronic permittivity. The principal indices are listed lowest first, and the birefringence is their spread.", "Tensors have x along a and y in the plane of a and b, and a Born tensor is that of the atom at its site's listed position, with a row for each direction of the field.", "The listed frequencies are harmonic, at Γ and transverse, with each degenerate set given once. Stability away from Γ wasn't calculated.", "The values leave out spin–orbit coupling.", "The remaining notes are on the crystal's structure and ground state.", "The gap in r²SCAN+rVV10 is typically 20 to 30% too narrow, by our tests."], "caution": "Some of these results are doubtful; see the notes after them.", "structure": {"cell": {"a": 7.837, "c": 12.942}, "sites": [["In", "8b", 0, 0.2445, 0], ["Te", "8b", 0, 0.2363, 0.2163], ["S", "4a", 0, 0, 0.6443]], "relaxed_in": "r²SCAN+rVV10", "starting_structure": "a calculated one from the Alexandria database"}, "values": {"static_permittivity": 8.69, "electronic_permittivity": 5.76, "ionic_permittivity": 2.93, "refractive_index": 2.4, "principal_refractive_indices": [2.344, 2.427, 2.427], "birefringence": 0.084, "reflectance_below_the_gap": 0.17, "electronic_polarisability_Å3_per_formula_unit": 29.1, "static_permittivity_tensor": [[9.07, 0, 0], [0, 9.07, 0], [0, 0, 7.95]], "electronic_permittivity_tensor": [[5.89, 0, 0], [0, 5.89, 0], [0, 0, 5.49]], "born_charges_e": [{"site": "In", "mean": 2.55, "tensor": [[1.76, 0, 0], [0, 3.42, 0.34], [0, 0.86, 2.48]]}, {"site": "Te", "mean": -1.64, "tensor": [[-1.67, 0, 0], [0, -1.45, -0.85], [0, -0.53, -1.79]]}, {"site": "S", "mean": -1.83, "tensor": [[-3.32, 0, 0], [0, -0.79, 0], [0, 0, -1.38]]}], "infrared_active_frequencies_cm-1": [33, 44, 65, 91, 132, 152, 153, 161, 166, 288, 336], "permittivity_that_each_adds": [0.0, 0.53, 0.13, 0.28, 0.9, 0.19, 0.34, 0.12, 0.05, 0.07, 0.32], "other_optical_frequencies_cm-1": [26, 53, 59, 118, 122, 126, 162, 172, 286], "highest_polar_longitudinal_frequency_cm-1": 350}, "ground_state": {"method": "r²SCAN+rVV10", "program": "dft", "energy_above_hull_meV_per_atom": 126, "magnetic_order": "none"}, "notes_on_the_results": {"notes": ["The least direct gap is only 1.47 eV in r²SCAN+rVV10, whose gaps are usually too narrow, so the electronic permittivity and the figures that grow with it may be too large. In our tests r²SCAN's ε∞ was 7% above measurement in GaAs, but 29% in Cu₂O, whose band edge has d states.", "Of the 2.93 that the ions add to the mean permittivity, 0.90 comes from the vibration at 132 cm⁻¹ (kinetic energy 50% In and 48% Te), 0.53 from that at 44 cm⁻¹ (45% Te, 36% In and 20% S) and 0.34 from that at 153 cm⁻¹ (51% Te and 41% In). The polar vibrations' mean frequency, weighted by what each adds and taken over inverse squares, is 83 cm⁻¹.", "The lowest optical vibration's kinetic energy is 58% Te and 42% In, and the highest one's 85% S and 15% In.", "In this method a strain lowers the structure's energy, so it is mechanically unstable, and these values are for it undistorted.", "The remaining notes are on the crystal's structure and ground state.", "Another structure of this formula, one from Alexandria in space group C2/m, lies 61 meV per atom below the crystal."]}, "run_times": {"this_property": ["r²SCAN+rVV10 finite-difference Γ-point phonons with their ground state (10 atoms, 75 k-points): 70 s on 16 vCPUs (AMD EPYC).", "r²SCAN DFPT permittivity and Born charges with their ground state (10 atoms, 75 k-points, 6×6×6 k-mesh for the density and further k-points of its own for the field's response): 48 s on 16 vCPUs (AMD EPYC).", "Together these used 31 vCPU-minutes."]}}